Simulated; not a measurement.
{"formula": "K2Pd(SCN)4", "space_group": "P2_1/c", "property": "Bader charges", "method": {"name": "r²SCAN, with Bader's analysis of the density", "program": "our DFT code", "known_error": "In our tests on over 100 crystals, our DFT code's and VASP's mean charges of an element differed by 0.01 e in the median, and by about 0.3 e at most, in perchlorates, where our DFT code's match a calculation with all the electrons."}, "notes": ["A Bader charge is not an oxidation state: in a salt it's usually smaller, and in an alloy it also counts how the atoms share the space.", "Our own script averages the atoms' charges, and gives any maximum of the density on a bond between two like atoms of a non-metal or metalloid to those atoms.", "The remaining notes are on the crystal's structure and ground state.", "The gap in r²SCAN is typically 20 to 30% too narrow, by our tests."], "structure": {"cell": {"a": 4.273, "b": 12.986, "c": 11.125, "beta": 98.12}, "sites": [["K", "4e", 0.2802, 0.1426, 0.47], ["Pd", "2a", 0, 0, 0], ["C", "4e", 0.0332, 0.5746, 0.7763], ["C", "4e", 0.2297, 0.655, 0.2951], ["N", "4e", 0.1913, 0.5648, 0.8706], ["N", "4e", 0.2947, 0.6544, 0.1966], ["S", "4e", 0.1383, 0.6627, 0.4346], ["S", "4e", 0.2154, 0.0933, 0.8496]], "relaxed_in": "r²SCAN", "starting_structure": "a measured one from the Crystallography Open Database"}, "values": {"mean_charges_e": {"K": 0.88, "Pd": 0.42, "C": 0.59, "N": -1.37, "S": 0.23}, "mean_basin_volumes_Å3": {"K": 21.1, "Pd": 20.7, "C": 11.3, "N": 22.7, "S": 26.2}}, "ground_state": {"method": "r²SCAN", "program": "our DFT code", "energy_above_hull_meV_per_atom": 201, "magnetic_order": "none"}, "run_times": {"this_property": ["Our DFT code, r²SCAN single point with Bader charges (30 atoms, 81 k-points): 19 s on 16 vCPUs (AMD EPYC)."]}}